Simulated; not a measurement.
{"formula": "NaMgNiIO6", "space_group": "P312", "property": "refractive index and optical absorption", "method": {"name": "r²SCAN by independent particles, moved to HSE06's gap, without excitons, local fields, phonons or spin–orbit coupling", "program": "dft", "known_error": "We have no test on magnets, and in our tests on 54 other crystals with direct gaps over 1.2 eV, it missed the refractive index measured below the gap by 3% on average."}, "notes": ["In a magnet one shift for all transitions is crude, and those within an ion's own shell, which colour many such crystals, are missing. If p, d or f levels of I form a band edge, spin–orbit coupling mixes them, which can brighten a weak or forbidden transition, though not one that parity forbids, and can shrink the spread between polarisations.", "The onsets share the error of HSE06's gap. In our tests on 44 magnetic insulators of 3d metals, HSE06 missed the measured gap, mostly an edge of absorption, by 0.7 eV on average, and was usually too wide.", "The remaining notes are on the crystal's structure and ground state.", "r²SCAN can choose the wrong magnetic order, or give one to a crystal that really has none."], "caution": "Some of these results are doubtful; see the notes after them.", "values": {"refractive_index_at_long_wavelengths": 1.77, "electronic_permittivity": 3.12, "refractive_index_at_589_nm": 1.79, "birefringence_at_long_wavelengths": 0.004, "birefringence_at_589_nm": 0.002, "abbe_number": 41, "onset_of_direct_absorption_at_1_per_μm_eV": 4.63, "onset_above_band_gap_eV": 0.83, "onset_of_direct_absorption_at_10_per_μm_eV": 5.72, "direct_absorption_at_589_nm_per_μm": 0, "efficiency_of_an_ideal_solar_cell_0.5_μm_thick_by_direct_absorption_percent": 0.0}, "structure": {"cell": {"a": 5.195, "c": 5.269}, "sites": [["Na", "1a", 0, 0, 0], ["Mg", "1c", "1/3", "2/3", 0], ["Ni", "1f", "2/3", "1/3", 0.5], ["I", "1d", "1/3", "2/3", 0.5], ["O", "6l", 0.0315, 0.3929, 0.282]], "relaxed_in": "r²SCAN", "starting_structure": "a calculated one from the Materials Project"}, "ground_state": {"method": "r²SCAN", "program": "dft", "energy_above_hull_meV_per_atom": 143, "magnetic_order": "antiferromagnetic"}, "notes_on_the_results": {"notes": ["Every transition is moved up by 1.63 eV, which makes the least direct gap 3.82 eV, as in HSE06. The band gap in HSE06 is 3.80 eV, and without phonons nothing is absorbed between the two.", "The transition across r²SCAN's least direct gap is weak: its Kane energy 2|p|²/m is 0.01 eV, as a mean over polarisations (0.02 across c and 0.00 along c). The first transition at that point whose mean Kane energy is 1 eV or more lies 2.50 eV higher.", "Direct absorption that is under 1 per μm, but can still matter in a thick piece, begins at the least direct gap of 3.82 eV.", "Some polarisation reaches 1 per μm at 4.52 eV, and at 4.83 eV all of them do, a spread of 0.31 eV. By axis, it is first reached at 4.54 eV across c and 4.82 eV along c.", "Up to 11 eV, the mean ε₂, smoothed by 0.1 eV, has peaks of 0.64 at 5.3 eV, 0.68 at 5.8 eV, 3.2 at 6.6 eV and 1.7 at 8.0 eV.", "The order of its spins splits polarisations that the given structure makes alike, so the spread of the onsets is unsure, and the birefringence may owe something to that order.", "The remaining notes are on the crystal's structure and ground state.", "Another structure of this formula, one from the Materials Project in space group R3, lies 120 meV per atom below the crystal.", "Without a U, the gap in r²SCAN of a compound with moments on an open d shell can be several times too narrow."]}, "run_times": {"this_property": ["HSE06 single point with band energies (40 atoms, 16 k-points, bands at 3 k-points, spin-polarised): 3.6 min on 32 vCPUs (Intel Xeon).", "r²SCAN single point with independent-particle optics (40 atoms, 128 k-points, 310 bands, k·p interpolation between the k-points, spin-polarised): 6.5 min on 16 vCPUs (Intel Xeon).", "r²SCAN single point with independent-particle optics (40 atoms, 128 k-points, 1 k-point for the optics, 75 empty bands, spin-polarised): 77 s on 16 vCPUs (AMD EPYC).", "Together these used 4.0 vCPU-hours."]}}